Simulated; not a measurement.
{"reaction": "SiH3(NiPr2) + NH3 → SiH2(NH2)(NiPr2) + H2", "what": "Exchange of H in (diisopropylamino)silane (DIPAS) with NH3, in the gas", "ligands": {"NiPr2": "diisopropylamido", "NH2": "amido"}, "about": "Each species is calculated as one uncharged molecule in vacuum, in its lowest form found, whatever its form in a real solid, liquid or vapour. Molecules are chosen to fill series, and some have never been made.", "series": ["Exchange of H in SiH3Z with NH3, in the gas", "Exchange of H in SiH3(NiPr2) with a co-reactant, in the gas"], "method": {"program": "The DFT code, in Gaussian basis sets, with all electrons and scalar relativity (X2C).", "structures": "Shapes, conformers and spins were searched with the learned potential OrbMol-v2. The lowest few of each spin were then relaxed in PBE0-D3(BJ), which also gave the harmonic vibrations. That used x2c-TZVPPall on C and H, and the energies' basis on other atoms.", "energies": "Single points on those structures, each with a search for lower electronic states, in x2c-TZVPPall (quadruple zeta from K on) with added diffuse functions, and with no counterpoise correction. Open shells are unrestricted, and so is a singlet where that lowers it. Each species has the spin that is lowest in ωB97M-V, which is the main method. ωB97M(2) is a double hybrid.", "CCSD(T)": "On restricted Hartree–Fock orbitals, in x2c-TZVPPall, plus MP2's change on going to x2c-QZVPPall with added diffuse functions. Hf to Hg instead have cc-pwCVTZ-PP and cc-pwCVQZ-PP, with core potentials. The valence is correlated, with any shells just under it, and the rest is frozen. It isn't extrapolated to a complete basis.", "thermal_terms": "An ideal gas at 1 bar, of rigid rotors with PBE0-D3(BJ)'s unscaled harmonic vibrations. The entropy of modes under about 100 cm⁻¹ is damped by Grimme's formula. Only one conformer counts, so entropies and free energies of floppy molecules are rough. All the methods share these terms, and the spin–orbit shift.", "charges_and_bond_orders": "Intrinsic charges and spin populations come from the DFT code's own form of intrinsic atomic orbitals, and bond orders are Wiberg–Mayer indices in similar orbitals.", "spin_orbit_coupling": "Only degenerate radicals' first-order lowering is counted, from their PBE0 orbitals, or for a free atom from the DFT code's built-in PBE atom."}, "check_against_measurements": "On 30 measured exchange enthalpies (nearly all the mean, per ligand, of replacing all of a centre's halides, methyls or hydrides with HF or water), ωB97M-V is off by a mean of 5 kJ/mol (11%), and passes the marks that were set beforehand. Its changes between like molecules are 19% off, and 58 of the 58 clear ones have the right sign. The other methods' mean errors are PBE0-D3(BJ) 15% on 32, r²SCAN-D4 10% on 32, ωB97M(2) 9.7%, CCSD(T) 7.6%. Cases that the two ωB97M functionals were probably fitted to don't count for those.", "check_of_the_search": "Of 139 random reactions that were searched again, with 2.5 times the effort and other random starts, 0 of 263 species and 2 of 32 saddles came out over 4 kJ/mol lower. The largest fall in a barrier was 41 kJ/mol (13%). The reaction enthalpies moved by a mean of 0.1 kJ/mol (0.04%). That leaves out 1 whose repeat hadn't ended.", "products_less_reactants": {"enthalpy_at_298_K_kJ_per_mol": {"ωB97M-V": -52.8, "PBE0-D3(BJ)": -47.7, "r²SCAN-D4": -54.8, "ωB97M(2)": -51.8, "CCSD(T)": -53.4}, "agreement": "The 5 values agree on its sign. They span 7 kJ/mol, or 13% of ωB97M-V's.", "its_parts_kJ_per_mol": {"ωB97M-V electronic energy": -40.6, "spin–orbit shift": 0.0, "PBE0-D3(BJ) zero-point energy": -15.0, "heating to 298 K": 2.8}, "PBE0-D3(BJ)_entropy_at_298_K_J_per_mol_K": -33, "ωB97M-V_Gibbs_energy_at_1_bar_kJ_per_mol": {"298 K": -43, "500 K": -37, "700 K": -32}, "D3(BJ)_dispersion's_part_of_PBE0's_value_kJ_per_mol": -5.1}, "barrier": {"path": "One step, in the reactant's spin, in which one molecule of the co-reactant binds to the centre, and passes a hydrogen to the leaving ligand's donor atom. No other mechanism was searched, and one may be faster. Any complex of the two reactants isn't calculated here. Where a Lewis acid meets a base such as NH3 or H2O, the barrier from their complex can be higher by 100 kJ/mol or more.", "search": "It's the lowest found in 40 tries with the learned potential OrbMol-v2, refined in PBE0-D3(BJ). Only the potential's own saddle, which lies close by, was followed downhill to both sides.", "check_against_measurements": "This kind of step is unchecked, as the check had no such case. A check on 9 measured activation energies (of β-hydride elimination from alkyls of B, Al and Ga, and of the decay of SiH4, Si2H6 and GeH4) missed its marks, as only 5 gave a saddle in PBE0. With ωB97M-V added for such saddles, 9 of the same cases give one, and ωB97M-V is off by a mean of 10 kJ/mol (6.3%), and most on Si2H6, whose saddle lies under its products. Its changes between like molecules are 83% off, and too few are clear for a verdict.", "from_the_separate_reactants_to_the_saddle_without_tunnelling": {"enthalpy_at_298_K_kJ_per_mol": {"ωB97M-V": 151.9, "PBE0-D3(BJ)": 136.4, "r²SCAN-D4": 135.7, "ωB97M(2)": 157.6, "CCSD(T)": 159.0}, "agreement": "The 5 values agree on its sign. They span 23 kJ/mol, or 15% of ωB97M-V's.", "its_parts_kJ_per_mol": {"ωB97M-V electronic energy": 159.8, "spin–orbit shift": 0.0, "PBE0-D3(BJ) zero-point energy": -2.1, "heating to 298 K": -5.9}, "PBE0-D3(BJ)_entropy_at_298_K_J_per_mol_K": -165, "ωB97M-V_Gibbs_energy_at_1_bar_kJ_per_mol": {"298 K": 201, "500 K": 235, "700 K": 268}, "D3(BJ)_dispersion's_part_of_PBE0's_value_kJ_per_mol": -11.7}, "saddle_in_PBE0-D3(BJ)": {"imaginary_wavenumber_cm⁻¹": 1347, "breaking": [{"bond": "N–H", "length_Å": 1.209, "order": 0.5}, {"bond": "Si–H", "length_Å": 1.894, "order": 0.29}], "forming": [{"bond": "H–H", "length_Å": 1.131, "order": 0.32}, {"bond": "Si–N", "length_Å": 1.885, "order": 0.56}], "moving_hydrogen's_intrinsic_charge_e": 0.26, "centre's_intrinsic_charge_e": 0.94, "atoms_Å": "Si 0.000 0.000 0.000; H -0.132 0.914 -1.653; H -0.465 1.298 0.550; H -0.175 -0.902 1.190; C 1.657 -2.824 -0.014; C 2.343 -1.485 0.228; C 2.633 -1.263 1.707; N 1.629 -0.365 -0.400; C 2.413 0.414 -1.359; C 3.643 1.051 -0.728; C 2.768 -0.392 -2.602; H 0.688 -2.865 0.487; H 1.506 -2.989 -1.082; H 2.265 -3.644 0.375; H 3.311 -1.542 -0.277; H 1.709 -1.237 2.286; H 3.155 -0.317 1.857; H 3.259 -2.067 2.101; H 1.758 1.223 -1.684; H 4.370 0.307 -0.393; H 3.362 1.661 0.132; H 4.147 1.694 -1.453; H 1.860 -0.754 -3.088; H 3.316 0.224 -3.317; H 3.395 -1.255 -2.365; N -1.423 -0.729 -0.999; H -0.997 0.186 -1.667; H -1.221 -1.630 -1.414; H -2.344 -0.741 -0.577"}}, "rates": {"method": "Transition-state theory for this one path, with no tunnelling or recrossing, for a free precursor molecule in 100 Pa of the co-reactant. It's capped where the step or its reverse would outrun the collisions of hard spheres 5 Å across. Where the two bind by over about 90 kJ/mol, most of the precursor can be held as their complex, and reacts more slowly than this. It's the forward rate alone, in the high-pressure limit, so a small molecule at a reactor's pressure can be far slower, and a surface far faster. The rates aren't checked against measurements, and an error of 10 kJ/mol changes one 8-fold at 300 °C. The methods share their entropies, whose error can be tenfold too, and isn't in the spread.", "200 °C": {"log10_of_the_rate_per_s": {"ωB97M-V": -15.4, "PBE0-D3(BJ)": -13.7, "r²SCAN-D4": -13.6, "ωB97M(2)": -16.1, "CCSD(T)": -16.2}, "spread_across_methods_in_powers_of_ten": 2.6, "in_ωB97M-V": {"set_by": "the saddle", "ΔH_kJ_per_mol": 152, "log10_of_the_prefactor_of_exp(−ΔH/RT)_per_s": 1.3}}, "300 °C": {"log10_of_the_rate_per_s": {"ωB97M-V": -12.4, "PBE0-D3(BJ)": -11.0, "r²SCAN-D4": -10.9, "ωB97M(2)": -12.9, "CCSD(T)": -13.1}, "spread_across_methods_in_powers_of_ten": 2.1, "in_ωB97M-V": {"set_by": "the saddle", "ΔH_kJ_per_mol": 152, "log10_of_the_prefactor_of_exp(−ΔH/RT)_per_s": 1.5}}, "400 °C": {"log10_of_the_rate_per_s": {"ωB97M-V": -10.3, "PBE0-D3(BJ)": -9.1, "r²SCAN-D4": -9.0, "ωB97M(2)": -10.7, "CCSD(T)": -10.8}, "spread_across_methods_in_powers_of_ten": 1.8, "in_ωB97M-V": {"set_by": "the saddle", "ΔH_kJ_per_mol": 153, "log10_of_the_prefactor_of_exp(−ΔH/RT)_per_s": 1.6}}}, "species": [{"species": "SiH3(NiPr2)", "name": "(diisopropylamino)silane (DIPAS)", "formula": "C6H17NSi", "spin": "singlet", "starts_relaxed": {"by the learned potential": 32, "by DFT, until clearly higher": 2}, "in_PBE0-D3(BJ)": {"bonds_to_the_centre": [{"ligand": "H", "count": 2, "distances_Å": {"Si–H": 1.496}, "bond_order": 0.89, "relaxed_force_constant_N_per_m": 265, "ligand's_intrinsic_charge_e": -0.17}, {"ligand": "H", "count": 1, "distances_Å": {"Si–H": 1.486}, "bond_order": 0.94, "relaxed_force_constant_N_per_m": 278, "ligand's_intrinsic_charge_e": -0.14}, {"ligand": "NiPr2", "count": 1, "distances_Å": {"Si–N": 1.716}, "bond_order": 0.9, "relaxed_force_constant_N_per_m": 426, "ligand's_intrinsic_charge_e": -0.32}], "angles_degrees": {"H–Si–H": [107, 110], "H–Si–N": [108, 110, 115]}, "centre's_charge_e": {"intrinsic": 0.76, "Bader": 2.83}, "dipole_moment_D": 1.33, "highest_filled_level_eV": -6.21, "orbital_gap_eV": 5.99, "zero_point_energy_kJ_per_mol": 578.1, "entropy_at_298_K_J_per_mol_K": 434, "strongest_harmonic_infrared_bands_[cm⁻¹,km/mol]": [[972, 317], [1230, 185], [2152, 162], [2212, 210], [3123, 121]], "atoms_Å": "Si 0.000 0.000 0.000; H -0.623 -0.753 -1.132; H -0.456 1.410 -0.116; H -0.522 -0.604 1.254; C 2.022 -2.450 0.232; C 2.494 -1.065 0.655; C 2.511 -0.926 2.171; N 1.716 0.002 0.026; C 2.427 0.915 -0.865; C 3.494 1.716 -0.129; C 2.999 0.220 -2.096; H 0.997 -2.633 0.566; H 2.048 -2.557 -0.853; H 2.651 -3.228 0.672; H 3.524 -0.954 0.304; H 1.504 -1.030 2.580; H 2.892 0.053 2.463; H 3.140 -1.694 2.628; H 1.678 1.633 -1.218; H 4.287 1.069 0.253; H 3.057 2.252 0.714; H 3.959 2.442 -0.800; H 2.214 -0.308 -2.641; H 3.460 0.944 -2.771; H 3.768 -0.507 -1.821"}}, {"species": "NH3", "name": "ammonia", "formula": "H3N", "smiles": "N", "spin": "singlet"}, {"species": "SiH2(NH2)(NiPr2)", "name": "amino(diisopropylamino)silane", "formula": "C6H18N2Si", "spin": "singlet", "starts_relaxed": {"by the learned potential": 32, "by DFT, until clearly higher": 3}, "in_PBE0-D3(BJ)": {"bonds_to_the_centre": [{"ligand": "H", "count": 2, "distances_Å": {"Si–H": 1.491}, "bond_order": 0.89, "relaxed_force_constant_N_per_m": 269, "ligand's_intrinsic_charge_e": -0.17}, {"ligand": "NH2", "count": 1, "distances_Å": {"Si–N": 1.719}, "bond_order": 0.88, "relaxed_force_constant_N_per_m": 378, "ligand's_intrinsic_charge_e": -0.37}, {"ligand": "NiPr2", "count": 1, "distances_Å": {"Si–N": 1.71}, "bond_order": 0.89, "relaxed_force_constant_N_per_m": 437, "ligand's_intrinsic_charge_e": -0.33}], "angles_degrees": {"H–Si–H": [109], "H–Si–N": [103, 106, 113, 115], "N–Si–N": [111]}, "centre's_charge_e": {"intrinsic": 1.05, "Bader": 2.96}, "dipole_moment_D": 0.94, "highest_filled_level_eV": -6.15, "orbital_gap_eV": 5.94, "zero_point_energy_kJ_per_mol": 627.3, "entropy_at_298_K_J_per_mol_K": 463, "strongest_harmonic_infrared_bands_[cm⁻¹,km/mol]": [[950, 236], [1242, 126], [2176, 170], [2194, 125], [3124, 121]], "atoms_Å": "Si 0.000 0.000 0.000; H -1.138 -0.959 -0.093; H 0.217 0.616 -1.338; N -0.518 1.087 1.227; H 0.016 1.908 1.461; H -1.501 1.228 1.389; C 2.503 -0.916 2.676; C 1.519 -1.501 1.671; C 1.764 -2.987 1.443; N 1.482 -0.741 0.424; C 2.691 -0.729 -0.394; C 3.224 0.683 -0.603; C 2.507 -1.453 -1.722; H 2.469 -1.469 3.617; H 2.260 0.128 2.879; H 3.530 -0.962 2.306; H 0.522 -1.399 2.113; H 2.752 -3.170 1.013; H 1.017 -3.400 0.764; H 1.713 -3.534 2.387; H 3.452 -1.277 0.168; H 3.401 1.171 0.357; H 2.509 1.287 -1.166; H 4.162 0.669 -1.162; H 1.774 -0.936 -2.346; H 2.154 -2.472 -1.560; H 3.448 -1.497 -2.277"}}, {"species": "H2", "name": "hydrogen", "formula": "H2", "smiles": "[H][H]", "spin": "singlet"}], "run_times": ["search over shapes, conformers and spins, with the learned potential OrbMol-v2, 4 runs (2 to 27 atoms): 10 to 113 s each on 4 vCPUs (AMD EPYC).", "PBE0-D3(BJ) relaxations and vibrations, in the DFT code, 2 runs (25 to 27 atoms): 75 to 141 s each on 8 vCPUs (AMD EPYC).", "single points in four functionals, with PBE0's charges and bond orders, in the DFT code, 2 runs (25 to 27 atoms): 107 to 120 s each on 8 vCPUs (AMD EPYC).", "PBE0-D3(BJ) relaxations and vibrations, in the DFT code, 2 runs (2 to 4 atoms): 3 to 7 s each on 4 vCPUs (AMD EPYC).", "single points in four functionals, with PBE0's charges and bond orders, in the DFT code, 2 runs (2 to 4 atoms): 10 to 15 s each on 4 vCPUs (AMD EPYC).", "CCSD(T) in a triple-zeta basis, and MP2 in a quadruple-zeta one, in the DFT code, 2 runs (25 to 27 atoms): 213 to 400 s each on 32 vCPUs (AMD EPYC).", "CCSD(T) in a triple-zeta basis, and MP2 in a quadruple-zeta one, in the DFT code, 2 runs (2 to 4 atoms): 3 s each on 4 vCPUs (AMD EPYC).", "search for the saddle point, with the learned potential OrbMol-v2 (29 atoms): 752 s on 4 vCPUs (AMD EPYC).", "PBE0-D3(BJ) saddle search and vibrations, in the DFT code (29 atoms): 52 s on 16 vCPUs (AMD EPYC).", "single points in four functionals, with PBE0's charges and bond orders, in the DFT code (29 atoms): 64 s on 16 vCPUs (AMD EPYC).", "CCSD(T) in a triple-zeta basis, and MP2 in a quadruple-zeta one, in the DFT code (29 atoms): 25 s on one H200."]}